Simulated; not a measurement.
{"formula": "Zr3Te", "space_group": "I-4", "property": "lattice thermal conductivity", "of": {"temperature_K": 600}, "method": {"name": "the phonons' Boltzmann equation with three-phonon, four-phonon and isotope scattering but none by electrons, and wave-like tunnelling between branches, on forces from r²SCAN", "program": "The DFT code, phono3py 4.13 and FourPhonon 1.3, with our own scripts for the force constants", "known_error": "In our test on six metals, against the lattice's part in published calculations that have the electrons' scattering, three came within 15% and three were about 2 to 4 times too high, and four carbides and nitrides that we checked for their high values were 4 to 9 times too high."}, "notes": ["The conductivity is a mean over directions, for the perfect lattice as it is at 0 K, whether or not that survives to this temperature.", "The force constants were fitted to the forces in 86 randomly displaced supercells, without the long-range forces of Born charges, which need a gap.", "In r²SCAN the crystal has no gap, or one of under 0.1 eV. Heat that electrons carry, which is most of a good metal's, is left out, and so is their scattering of phonons. In our test, InAs, InSb and black phosphorus, whose calculated gaps are under 0.1 eV, came within 13% of their measured conductivities. Cu, TiC and θ-TaN came within 15% of the lattice's part in published calculations that have that scattering, but W was 4 times as high. Al was about 2 to 3.5 times as high as published even without it. TiN, HfN, TaC and NbC, which were checked for their high values, were 4 to 9 times as high as published lattice parts.", "The strongest bonds set the cubic forces' share, which says little of a loosely held atom.", "The carriers' medians are weighted by the heat that each mode carries, and that of the free path needn't be the product of the other two. These medians follow whichever modes still carry the heat, so more scattering can raise them.", "Branches are counted from the lowest at each wavevector.", "The phonons' mesh has 450 wavevectors, and a listed mode's share of the heat is that of all its equivalent wavevectors together. The modes nearest Γ also stand for the longer waves that the mesh misses, so their shares, and those of the lowest frequencies, depend on the mesh.", "Tunnelling between branches is in the conductivity, and is left out of the shares of the heat and of the medians. Tunnelling isn't calculated again for any figure in grains, with one isotope or without four-phonon scattering.", "The grains' walls are taken to scatter every phonon.", "The heat capacity and the diffusivity too are the vibrations' alone.", "The supercells' electrons are smeared by 0.2 eV, which weakens any anomaly that comes from the Fermi surface.", "Wavevectors q are in the reciprocal axes of the conventional cell.", "The values leave out spin–orbit coupling."], "caution": "Some of these results are doubtful; see the notes after them.", "values": {"conductivity_W_per_m_K": 1.7, "conductivity_by_axis_W_per_m_K": {"a": 1.4, "b": 1.4, "c": 2.2}, "isotopically_pure_conductivity_W_per_m_K": 1.7, "conductivity_in_100_nm_grains_W_per_m_K": 1.3, "lattice_thermal_diffusivity_mm2_per_s": 0.94, "isochoric_heat_capacity_MJ_per_m3_K": 1.78, "heat_carriers": {"median_free_path_nm": 18, "median_speed_km_per_s": 2.3, "median_lifetime_ps": 7.3, "percent_of_heat_capacity_that_carries_half_the_heat": 0.8}, "frequency_below_which_heat_is_carried_cm-1": {"50%": 41, "90%": 115}, "percent_of_heat_by_frequency_cm-1": {"0 to 20": 10, "20 to 40": 31, "40 to 60": 28, "60 to 80": 10, "80 to 100": 6, "100 to 120": 7, "120 to 140": 3, "140 to 160": 2, "over 160": 3}, "percent_of_heat_by_branch": {"1": 21, "2": 25, "3": 25, "4": 3, "5": 2, "6": 1, "7 to 48": 22}, "modes_that_carry_the_most_heat": [{"branch": 3, "at": "q = (1/5, 0, 0)", "equivalent_wavevectors": 4, "frequency_cm-1": 28, "speed_km_per_s": 4.6, "lifetime_ps": 29, "percent_of_heat": 7.5}, {"branch": 3, "at": "q = (1/5, 0, 1/9)", "equivalent_wavevectors": 8, "frequency_cm-1": 41, "speed_km_per_s": 4.5, "lifetime_ps": 11, "percent_of_heat": 4.8}, {"branch": 3, "at": "q = (1/5, 1/5, 0)", "equivalent_wavevectors": 4, "frequency_cm-1": 41, "speed_km_per_s": 4.7, "lifetime_ps": 14, "percent_of_heat": 3.4}, {"branch": 2, "at": "q = (1/5, 0, 1/9)", "equivalent_wavevectors": 8, "frequency_cm-1": 23, "speed_km_per_s": 2.6, "lifetime_ps": 20, "percent_of_heat": 3.1}, {"branch": 3, "at": "q = (0, 0, 1/9)", "equivalent_wavevectors": 2, "frequency_cm-1": 33, "speed_km_per_s": 5.0, "lifetime_ps": 17, "percent_of_heat": 3.0}, {"branch": 2, "at": "q = (1/5, 0, 0)", "equivalent_wavevectors": 4, "frequency_cm-1": 15, "speed_km_per_s": 2.6, "lifetime_ps": 35, "percent_of_heat": 2.8}, {"branch": 3, "at": "q = (1/5, 1/5, 1/9)", "equivalent_wavevectors": 8, "frequency_cm-1": 48, "speed_km_per_s": 4.0, "lifetime_ps": 7.9, "percent_of_heat": 2.5}, {"branch": 1, "at": "q = (1/5, 0, 1/9)", "equivalent_wavevectors": 8, "frequency_cm-1": 21, "speed_km_per_s": 2.5, "lifetime_ps": 18, "percent_of_heat": 2.5}], "heat_capacity_weighted_anharmonic_linewidth_percent_of_frequency": 1.7, "cubic_forces_at_classical_thermal_displacements_percent_of_harmonic": 21, "four_phonon_percent_of_heat_carrying_phonons_scattering": 7, "tunnelling_percent_of_conductivity": 14}, "structure": {"cell": {"a": 11.391, "c": 5.665}, "sites": [["Zr", "8g", 0.0196, 0.1414, 0.2278], ["Zr", "8g", 0.0823, 0.6031, 0.0386], ["Zr", "8g", 0.1856, 0.7172, 0.487], ["Te", "8g", 0.0329, 0.2113, 0.7265]], "relaxed_in": "r²SCAN", "starting_structure": "a calculated one from the Materials Project"}, "ground_state": {"method": "r²SCAN", "program": "dft", "energy_above_hull_meV_per_atom": 0, "magnetic_order": "none"}, "notes_on_the_results": {"notes": ["Its phonons live so long that scattering by electrons, which is left out, may well dominate. So the conductivity may be several times too high, and fall too fast with temperature.", "The conductivity would be 7% higher without four-phonon scattering, and 1% lower in the relaxation-time approximation.", "Our own correction for the longest sound waves, which phono3py's mesh samples poorly, gives 13% of the conductivity.", "A separate calculation of its harmonic spectrum, by frozen waves, found no imaginary mode at its own wavevectors."]}, "run_times": {"this_property": ["Drawing of randomly displaced supercells: 2 s on 4 vCPUs (AMD EPYC).", "r²SCAN single point, 90 runs: from 20 s (48 atoms, 15 k-points) to 3.0 min (80 atoms, 32 k-points) on 16 vCPUs (AMD EPYC), summing to 1.8 h.", "phono3py and FourPhonon, phonon Boltzmann transport with three-phonon scattering and randomly sampled four-phonon processes, after a fit of force constants to given forces (16 atoms, 450 three-phonon q-points): 6.8 min on 16 vCPUs (Intel Xeon).", "Together these used 30 vCPU-hours."]}}